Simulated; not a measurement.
{"series": "Ions by the loss of X from Mn(CO)2X, in the gas", "what_changes": "the ligand X", "about": "These values are gathered from the members' own records, and the series may have further members that aren't given here. A pair of members is compared in the methods that have both. The methods disagree on it if two put it in opposite orders, each by more than any stated margin, and it's otherwise too close to tell if one is within that margin. Signs are counted likewise. A percentage is null where the mean size is within the margin. Agreement between methods doesn't show that they're right.", "quantities": [{"quantity": "the threshold at 0 K of dissociative attachment, with the electron on what is lost, in eV", "methods_and_checks": ["A threshold is the least energy that an electron has to bring for the parts at rest, with no barrier or resonance calculated, and a negative one means that the step gives out energy. Single points in PySCF, in a triple-zeta basis with diffuse functions (quadruple zeta for CCSD(T)), on ωB97X-D3(BJ) structures, with a shared spin–orbit shift and, unless the value is vertical, zero-point energy. A member may never have been made. Each ion has the lowest form that any start reached. Other isomers weren't searched for, and may lie lower. Thresholds of attachment aren't checked against measurements."], "members": [{"member": "e⁻ + Mn(MeCp)(CO)2 → Mn(CO)2 + MeCp⁻ (X = MeCp, methylcyclopentadienyl)", "note": "The methods disagree on the spin of Mn(MeCp)(CO)2: the singlet is lower in B2GP-PLYP-D3(BJ), by up to 0.26 eV. The relaxed Mn(MeCp)(CO)2 is taken as the triplet in every method. In the reference determinant of B2GP-PLYP-D3(BJ), Mn(MeCp)(CO)2 is a mixture of spins (⟨S²⟩ is 2.27, against 2.00 for a pure triplet), which makes B2GP-PLYP-D3(BJ) less sure. Its own record has more doubts.", "ωB97M-V": 2.11, "PBE0-D3(BJ)": 1.76, "r²SCAN-D4": 1.97, "B2GP-PLYP-D3(BJ)": 2.15}, {"member": "e⁻ + MnH(CO)2 → Mn(CO)2 + H⁻ (X = H)", "note": "The methods disagree on the spin of MnH(CO)2: the triplet is lower in r²SCAN-D4 and B2GP-PLYP-D3(BJ), by up to 0.12 eV. The relaxed MnH(CO)2 is taken as the quintet in every method. In the reference determinant of B2GP-PLYP-D3(BJ), MnH(CO)2 is a mixture of spins (⟨S²⟩ is 6.59, against 6.00 for a pure quintet), which makes B2GP-PLYP-D3(BJ) less sure. Its own record has more doubts.", "ωB97M-V": 1.98, "PBE0-D3(BJ)": 1.69, "r²SCAN-D4": 1.27, "B2GP-PLYP-D3(BJ)": 1.52, "CCSD(T)": 1.78}, {"member": "e⁻ + MnMe(CO)2 → Mn(CO)2 + CH3⁻ (X = Me)", "note": "CCSD(T) is unsure, since its triples move it by 0.61 eV for this value. In the reference determinant of B2GP-PLYP-D3(BJ), MnMe(CO)2 is a mixture of spins (⟨S²⟩ is 6.60, against 6.00 for a pure quintet), which makes B2GP-PLYP-D3(BJ) less sure. Its own record has more doubts.", "ωB97M-V": 2.4, "PBE0-D3(BJ)": 2.12, "r²SCAN-D4": 1.69, "B2GP-PLYP-D3(BJ)": 1.82, "CCSD(T)": 2.18}, {"member": "e⁻ + MnCl(CO)2 → Mn(CO)2 + Cl⁻ (X = Cl)", "note": "In the reference determinant of B2GP-PLYP-D3(BJ), MnCl(CO)2 is a mixture of spins (⟨S²⟩ is 6.59, against 6.00 for a pure quintet), which makes B2GP-PLYP-D3(BJ) less sure. In the reference determinant of CCSD(T), Mn(CO)2 is a mixture of spins (⟨S²⟩ is 4.17, against 3.75 for a pure quartet), which makes CCSD(T) and B2GP-PLYP-D3(BJ) less sure.", "ωB97M-V": 0.93, "PBE0-D3(BJ)": 0.6, "r²SCAN-D4": 0.23, "B2GP-PLYP-D3(BJ)": 0.36, "CCSD(T)": 0.75}, {"member": "e⁻ + MnBr(CO)2 → Mn(CO)2 + Br⁻ (X = Br)", "note": "In the reference determinant of B2GP-PLYP-D3(BJ), MnBr(CO)2 is a mixture of spins (⟨S²⟩ is 6.58, against 6.00 for a pure quintet), which makes B2GP-PLYP-D3(BJ) less sure. In the reference determinant of CCSD(T), Mn(CO)2 is a mixture of spins (⟨S²⟩ is 4.17, against 3.75 for a pure quartet), which makes CCSD(T) and B2GP-PLYP-D3(BJ) less sure.", "ωB97M-V": 0.65, "PBE0-D3(BJ)": 0.31, "r²SCAN-D4": -0.07, "B2GP-PLYP-D3(BJ)": 0.1, "CCSD(T)": 0.45}, {"member": "e⁻ + MnI(CO)2 → Mn(CO)2 + I⁻ (X = I)", "note": "In the reference determinant of B2GP-PLYP-D3(BJ), MnI(CO)2 is a mixture of spins (⟨S²⟩ is 6.57, against 6.00 for a pure quintet), which makes B2GP-PLYP-D3(BJ) less sure. In the reference determinant of CCSD(T), Mn(CO)2 is a mixture of spins (⟨S²⟩ is 4.17, against 3.75 for a pure quartet), which makes CCSD(T) and B2GP-PLYP-D3(BJ) less sure.", "ωB97M-V": 0.31, "PBE0-D3(BJ)": -0.02, "r²SCAN-D4": -0.42, "B2GP-PLYP-D3(BJ)": -0.19, "CCSD(T)": 0.1}], "agreement": {"margin": 0.05, "all methods": {"on_each_member's_sign": {"agree": 4, "disagree": 2}, "on_each_pair's_order": {"agree": 14, "disagree": 1}}, "PBE0-D3(BJ) against ωB97M-V": {"on_each_member's_sign": {"agree": 5, "disagree": 0, "too_close_to_tell": 1}, "on_each_pair's_order": {"agree": 15, "disagree": 0}, "mean_difference": -0.32, "mean_absolute_difference_as_percent_of_the_mean_size": 22.9, "mean_absolute_difference_in_changes_between_members_as_percent_of_their_mean_size": 3.1}, "r²SCAN-D4 against ωB97M-V": {"on_each_member's_sign": {"agree": 4, "disagree": 2}, "on_each_pair's_order": {"agree": 14, "disagree": 1}, "mean_difference": -0.618, "mean_absolute_difference_as_percent_of_the_mean_size": 44.3, "mean_absolute_difference_in_changes_between_members_as_percent_of_their_mean_size": 19.0}, "B2GP-PLYP-D3(BJ) against ωB97M-V": {"on_each_member's_sign": {"agree": 5, "disagree": 1}, "on_each_pair's_order": {"agree": 14, "disagree": 1}, "mean_difference": -0.437, "mean_absolute_difference_as_percent_of_the_mean_size": 32.2, "mean_absolute_difference_in_changes_between_members_as_percent_of_their_mean_size": 21.9}, "CCSD(T) against ωB97M-V": {"on_each_member's_sign": {"agree": 5, "disagree": 0}, "on_each_pair's_order": {"agree": 10, "disagree": 0}, "mean_difference": -0.202, "mean_absolute_difference_as_percent_of_the_mean_size": 16.1, "mean_absolute_difference_in_changes_between_members_as_percent_of_their_mean_size": 1.6}}}, {"quantity": "the threshold at 0 K of dissociative ionisation, in eV", "methods_and_checks": ["A threshold is the least energy that an electron has to bring for the parts at rest, with no barrier or resonance calculated, and a negative one means that the step gives out energy. Single points in PySCF, in a triple-zeta basis with diffuse functions (quadruple zeta for CCSD(T)), on ωB97X-D3(BJ) structures, with a shared spin–orbit shift and, unless the value is vertical, zero-point energy. A member may never have been made. Each ion has the lowest form that any start reached. Other isomers weren't searched for, and may lie lower. The check that follows covers only the members that are marked as within it. On 16 measured thresholds of dissociative ionisation (of halomethanes, three hydrides and three carbonyls), ωB97M-V is off by a mean of 0.25 eV (2.1%), which passes the limit of 3% that was set beforehand, as do its trends."], "members": [{"member": "e⁻ + Mn(MeCp)(CO)2 → Mn(CO)2⁺ + MeCp + 2 e⁻ (X = MeCp, methylcyclopentadienyl)", "note": "The methods disagree on the spin of Mn(MeCp)(CO)2: the singlet is lower in B2GP-PLYP-D3(BJ), by up to 0.26 eV. The relaxed Mn(MeCp)(CO)2 is taken as the triplet in every method. In the reference determinant of B2GP-PLYP-D3(BJ), Mn(MeCp)(CO)2 is a mixture of spins (⟨S²⟩ is 2.27, against 2.00 for a pure triplet), which makes B2GP-PLYP-D3(BJ) less sure.", "ωB97M-V": 9.86, "PBE0-D3(BJ)": 9.97, "r²SCAN-D4": 10.68, "B2GP-PLYP-D3(BJ)": 10.3}, {"member": "e⁻ + MnH(CO)2 → Mn(CO)2⁺ + H + 2 e⁻ (X = H)", "note": "The methods disagree on the spin of MnH(CO)2: the triplet is lower in r²SCAN-D4 and B2GP-PLYP-D3(BJ), by up to 0.12 eV. The relaxed MnH(CO)2 is taken as the quintet in every method. In the reference determinant of B2GP-PLYP-D3(BJ), MnH(CO)2 is a mixture of spins (⟨S²⟩ is 6.59, against 6.00 for a pure quintet), which makes B2GP-PLYP-D3(BJ) less sure.", "ωB97M-V": 8.9, "PBE0-D3(BJ)": 8.92, "r²SCAN-D4": 9.16, "B2GP-PLYP-D3(BJ)": 8.53, "CCSD(T)": 9.03}, {"member": "e⁻ + MnMe(CO)2 → Mn(CO)2⁺ + CH3 + 2 e⁻ (X = Me)", "note": "In the reference determinant of B2GP-PLYP-D3(BJ), MnMe(CO)2 is a mixture of spins (⟨S²⟩ is 6.60, against 6.00 for a pure quintet), which makes B2GP-PLYP-D3(BJ) less sure.", "ωB97M-V": 8.61, "PBE0-D3(BJ)": 8.7, "r²SCAN-D4": 8.77, "B2GP-PLYP-D3(BJ)": 8.28, "CCSD(T)": 8.76}, {"member": "e⁻ + MnCl(CO)2 → Mn(CO)2⁺ + Cl + 2 e⁻ (X = Cl)", "note": "In the reference determinant of B2GP-PLYP-D3(BJ), MnCl(CO)2 is a mixture of spins (⟨S²⟩ is 6.59, against 6.00 for a pure quintet), which makes B2GP-PLYP-D3(BJ) less sure.", "ωB97M-V": 10.67, "PBE0-D3(BJ)": 10.77, "r²SCAN-D4": 11.01, "B2GP-PLYP-D3(BJ)": 10.37, "CCSD(T)": 10.8}, {"member": "e⁻ + MnBr(CO)2 → Mn(CO)2⁺ + Br + 2 e⁻ (X = Br)", "note": "In the reference determinant of B2GP-PLYP-D3(BJ), MnBr(CO)2 is a mixture of spins (⟨S²⟩ is 6.58, against 6.00 for a pure quintet), which makes B2GP-PLYP-D3(BJ) less sure.", "ωB97M-V": 10.03, "PBE0-D3(BJ)": 10.23, "r²SCAN-D4": 10.47, "B2GP-PLYP-D3(BJ)": 9.83, "CCSD(T)": 10.24}, {"member": "e⁻ + MnI(CO)2 → Mn(CO)2⁺ + I + 2 e⁻ (X = I)", "note": "In the reference determinant of B2GP-PLYP-D3(BJ), MnI(CO)2 is a mixture of spins (⟨S²⟩ is 6.57, against 6.00 for a pure quintet), which makes B2GP-PLYP-D3(BJ) less sure.", "ωB97M-V": 9.39, "PBE0-D3(BJ)": 9.6, "r²SCAN-D4": 9.79, "B2GP-PLYP-D3(BJ)": 9.22, "CCSD(T)": 9.57}], "agreement": {"margin": 0.05, "all methods": {"on_each_member's_sign": {"agree": 6, "disagree": 0}, "on_each_pair's_order": {"agree": 14, "disagree": 1}}, "PBE0-D3(BJ) against ωB97M-V": {"on_each_member's_sign": {"agree": 6, "disagree": 0}, "on_each_pair's_order": {"agree": 15, "disagree": 0}, "mean_difference": 0.122, "mean_absolute_difference_as_percent_of_the_mean_size": 1.3, "mean_absolute_difference_in_changes_between_members_as_percent_of_their_mean_size": 9.1}, "r²SCAN-D4 against ωB97M-V": {"on_each_member's_sign": {"agree": 6, "disagree": 0}, "on_each_pair's_order": {"agree": 14, "disagree": 1}, "mean_difference": 0.403, "mean_absolute_difference_as_percent_of_the_mean_size": 4.2, "mean_absolute_difference_in_changes_between_members_as_percent_of_their_mean_size": 27.5}, "B2GP-PLYP-D3(BJ) against ωB97M-V": {"on_each_member's_sign": {"agree": 6, "disagree": 0}, "on_each_pair's_order": {"agree": 14, "disagree": 1}, "mean_difference": -0.155, "mean_absolute_difference_as_percent_of_the_mean_size": 3.2, "mean_absolute_difference_in_changes_between_members_as_percent_of_their_mean_size": 32.7}, "CCSD(T) against ωB97M-V": {"on_each_member's_sign": {"agree": 5, "disagree": 0}, "on_each_pair's_order": {"agree": 10, "disagree": 0}, "mean_difference": 0.16, "mean_absolute_difference_as_percent_of_the_mean_size": 1.7, "mean_absolute_difference_in_changes_between_members_as_percent_of_their_mean_size": 4.0}}}, {"quantity": "the threshold at 0 K of dissociative attachment, with the electron on what remains, in eV", "methods_and_checks": ["A threshold is the least energy that an electron has to bring for the parts at rest, with no barrier or resonance calculated, and a negative one means that the step gives out energy. Single points in PySCF, in a triple-zeta basis with diffuse functions (quadruple zeta for CCSD(T)), on ωB97X-D3(BJ) structures, with a shared spin–orbit shift and, unless the value is vertical, zero-point energy. A member may never have been made. Each ion has the lowest form that any start reached. Other isomers weren't searched for, and may lie lower. Thresholds of attachment aren't checked against measurements."], "members": [{"member": "e⁻ + Mn(MeCp)(CO)2 → Mn(CO)2⁻ + MeCp (X = MeCp, methylcyclopentadienyl)", "note": "The methods disagree on the spin of Mn(MeCp)(CO)2: the singlet is lower in B2GP-PLYP-D3(BJ), by up to 0.26 eV. The relaxed Mn(MeCp)(CO)2 is taken as the triplet in every method. The methods disagree on the spin of Mn(CO)2⁻: the quintet is lower in ωB97M-V, by up to 0.03 eV. The relaxed Mn(CO)2⁻ is taken as the triplet in every method. Its own record has more doubts.", "ωB97M-V": 3.0, "PBE0-D3(BJ)": 2.6, "r²SCAN-D4": 2.79, "B2GP-PLYP-D3(BJ)": 3.53}, {"member": "e⁻ + MnH(CO)2 → Mn(CO)2⁻ + H (X = H)", "note": "The methods disagree on the spin of MnH(CO)2: the triplet is lower in r²SCAN-D4 and B2GP-PLYP-D3(BJ), by up to 0.12 eV. The relaxed MnH(CO)2 is taken as the quintet in every method. The methods disagree on the spin of Mn(CO)2⁻: the quintet is lower in ωB97M-V, by up to 0.03 eV. The relaxed Mn(CO)2⁻ is taken as the triplet in every method. Its own record has more doubts.", "ωB97M-V": 2.03, "PBE0-D3(BJ)": 1.56, "r²SCAN-D4": 1.27, "B2GP-PLYP-D3(BJ)": 1.76, "CCSD(T)": 1.88}, {"member": "e⁻ + MnMe(CO)2 → Mn(CO)2⁻ + CH3 (X = Me)", "note": "The methods disagree on the spin of Mn(CO)2⁻: the quintet is lower in ωB97M-V, by up to 0.03 eV. The relaxed Mn(CO)2⁻ is taken as the triplet in every method. In the reference determinant of B2GP-PLYP-D3(BJ), MnMe(CO)2 is a mixture of spins (⟨S²⟩ is 6.60, against 6.00 for a pure quintet), which makes B2GP-PLYP-D3(BJ) less sure. Its own record has more doubts.", "ωB97M-V": 1.74, "PBE0-D3(BJ)": 1.33, "r²SCAN-D4": 0.88, "B2GP-PLYP-D3(BJ)": 1.5, "CCSD(T)": 1.61}, {"member": "e⁻ + MnCl(CO)2 → Mn(CO)2⁻ + Cl (X = Cl)", "note": "The methods disagree on the spin of Mn(CO)2⁻: the quintet is lower in ωB97M-V, by up to 0.03 eV. The relaxed Mn(CO)2⁻ is taken as the triplet in every method. In the reference determinant of B2GP-PLYP-D3(BJ), MnCl(CO)2 is a mixture of spins (⟨S²⟩ is 6.59, against 6.00 for a pure quintet), which makes B2GP-PLYP-D3(BJ) less sure. Its own record has more doubts.", "ωB97M-V": 3.81, "PBE0-D3(BJ)": 3.4, "r²SCAN-D4": 3.12, "B2GP-PLYP-D3(BJ)": 3.6, "CCSD(T)": 3.65}, {"member": "e⁻ + MnBr(CO)2 → Mn(CO)2⁻ + Br (X = Br)", "note": "The methods disagree on the spin of Mn(CO)2⁻: the quintet is lower in ωB97M-V, by up to 0.03 eV. The relaxed Mn(CO)2⁻ is taken as the triplet in every method. In the reference determinant of B2GP-PLYP-D3(BJ), MnBr(CO)2 is a mixture of spins (⟨S²⟩ is 6.58, against 6.00 for a pure quintet), which makes B2GP-PLYP-D3(BJ) less sure. Its own record has more doubts.", "ωB97M-V": 3.17, "PBE0-D3(BJ)": 2.86, "r²SCAN-D4": 2.58, "B2GP-PLYP-D3(BJ)": 3.06, "CCSD(T)": 3.09}, {"member": "e⁻ + MnI(CO)2 → Mn(CO)2⁻ + I (X = I)", "note": "The methods disagree on the spin of Mn(CO)2⁻: the quintet is lower in ωB97M-V, by up to 0.03 eV. The relaxed Mn(CO)2⁻ is taken as the triplet in every method. In the reference determinant of B2GP-PLYP-D3(BJ), MnI(CO)2 is a mixture of spins (⟨S²⟩ is 6.57, against 6.00 for a pure quintet), which makes B2GP-PLYP-D3(BJ) less sure. Its own record has more doubts.", "ωB97M-V": 2.53, "PBE0-D3(BJ)": 2.24, "r²SCAN-D4": 1.9, "B2GP-PLYP-D3(BJ)": 2.45, "CCSD(T)": 2.43}], "agreement": {"margin": 0.05, "all methods": {"on_each_member's_sign": {"agree": 6, "disagree": 0}, "on_each_pair's_order": {"agree": 14, "disagree": 1}}, "PBE0-D3(BJ) against ωB97M-V": {"on_each_member's_sign": {"agree": 6, "disagree": 0}, "on_each_pair's_order": {"agree": 15, "disagree": 0}, "mean_difference": -0.382, "mean_absolute_difference_as_percent_of_the_mean_size": 14.1, "mean_absolute_difference_in_changes_between_members_as_percent_of_their_mean_size": 8.5}, "r²SCAN-D4 against ωB97M-V": {"on_each_member's_sign": {"agree": 6, "disagree": 0}, "on_each_pair's_order": {"agree": 14, "disagree": 1}, "mean_difference": -0.623, "mean_absolute_difference_as_percent_of_the_mean_size": 23.0, "mean_absolute_difference_in_changes_between_members_as_percent_of_their_mean_size": 26.8}, "B2GP-PLYP-D3(BJ) against ωB97M-V": {"on_each_member's_sign": {"agree": 6, "disagree": 0}, "on_each_pair's_order": {"agree": 14, "disagree": 1}, "mean_difference": -0.0633, "mean_absolute_difference_as_percent_of_the_mean_size": 8.8, "mean_absolute_difference_in_changes_between_members_as_percent_of_their_mean_size": 32.2}, "CCSD(T) against ωB97M-V": {"on_each_member's_sign": {"agree": 5, "disagree": 0}, "on_each_pair's_order": {"agree": 10, "disagree": 0}, "mean_difference": -0.124, "mean_absolute_difference_as_percent_of_the_mean_size": 4.7, "mean_absolute_difference_in_changes_between_members_as_percent_of_their_mean_size": 4.0}}}]}